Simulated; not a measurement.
{"step": "CH3CH2CCHCCHCH* → CH3CHCCHCCHCH* + H*", "face": "CoSi₂(110)", "about": "Part of a network of reactions for the thermal atomic layer deposition of CoSi2 on itself. The slab was cut from the crystal at rev-vdW-DF2's lattice (a = 5.349 Å), and is 7.6 Å thick, with its lowest 60% of atoms held and Co and Si outermost. In rev-vdW-DF2 its surface energy is 16% above that of the lowest face that was tried, (111), at chemical potentials midway between those of the film's equilibria with its two neighbouring solids. In rev-vdW-DF2's tests of this slab with Cl, CO and an adatom, a finer k-mesh than the energies' moved an energy of adsorption by up to 0.03 eV (1.8%), a wider cell (where the site was the same) by 0.02 eV (1.3%), and more held layers by 0.03 eV (1.8%), where the percentages are of those energies' mean size.", "method": "Plane-wave PAW DFT in our DFT code. rev-vdW-DF2 made the structures and vibrations, from starts that learned potentials proposed, and r²SCAN+rVV10, optB88-vdW and RPBE are single points on those structures. optB88-vdW is close kin to rev-vdW-DF2, so their agreement shows little, and RPBE has no dispersion, so it binds large fragments too weakly. A star marks what is adsorbed. Each fragment is alone in its cell on a clean face, where a film that grows is crowded and rough. Energies are electronic, with no zero-point energy unless they say so. The slab is Co30Si60, with its lowest 54 atoms held, in a cell of 1.21 nm² by 25 Å, with a dipole correction. Its k-mesh is 2×2 shifted for structures and 3×3 shifted for energies, which are extrapolated from a Gaussian smearing of 0.2 eV. Each energy had a search for lower electronic states. rev-vdW-DF2's also tested for a magnet, and the other methods have spin only where it found one. Wavenumbers are with the slab held still, so by the reduced mass the stretch of a bond to one of its atoms is too low, by up to about half where that atom is much the lighter. Reactants and products are each at their lowest found, and apart, from runs that aren't among those timed here. Atoms count as bonded within 1.22 times the sum of their covalent radii plus 0.1 Å, and hollows of different stacking aren't told apart.", "search": "The learned potential PET-MAD began 18 scans and 40 guesses with the bonds half made, and refined the lowest, which it also tried at 24 other places. Another learned potential climbed from 32 copies of the lowest tops. DFT tried 2 of the lowest paths, and a lower one may exist. Moves between sites and conformers are taken to be faster than the step. One calculator jumped between all these structures, which is the likely cause of any warning on its trajectory's energy.", "known_errors": ["Against 15 barriers of small molecules on Ru, Rh, Ir and NiAl, derived from measurements (three are those of functionals that match molecular beams, one of them RPBE), the mean absolute error was 0.41 eV (46% of the mean size) in rev-vdW-DF2, 0.50 (55%) in r²SCAN+rVV10, 0.35 (39%) in optB88-vdW and 0.16 (18%) in RPBE. On average rev-vdW-DF2 put the 7 from the gas 0.56 eV (77%) too low, the 5 splittings on the surface 0.29 eV (31%) too low and the 3 recombinations 0.28 eV (22%) too high. In rev-vdW-DF2, 29 differences between them of over 0.2 eV (0.87 on average) were 58% off, and 86% had the right sign. So rev-vdW-DF2 missed our pass mark (0.2 eV and 25%, with differences under 50% off and 85% right in sign). RPBE met it. Trends between faces are barely tested. No measured case had a halogen, a precursor or a large ligand, or was on Mo or a silicide.", "A random 162 steps were searched again on PET-MAD alone, about three times as hard and from another seed. In rev-vdW-DF2 its top was over 0.1 eV lower (about 14% of a typical barrier) in 24, and that much higher in 11. Only 10 of the lower ones were converged saddles that lead to the products, and those were at most 0.5 eV lower.", "As a test of the program alone, VASP made r²SCAN+rVV10 single points on the same structures for 1099 steps of smaller fragments without spin. Its barriers differed from our DFT code's by a mean 0.004 eV (0.6% of their mean size), and by at most 0.03."], "outcome": "The top is a saddle that was converged on DFT's forces, with a negative curvature along its mode. DFT relaxations from its two sides gave the structures before and after it. Those could stop at 0.05 eV/Å, so either may be a shelf and no true minimum.", "top_above_the_reactants_eV": {"rev-vdW-DF2": 0.45, "r²SCAN+rVV10": 0.4, "optB88-vdW": 0.55, "RPBE": 0.58, "range": "0.18 eV, 36% of their mean size (0.15 eV without RPBE)"}, "reaction_energy_eV": {"rev-vdW-DF2": 0.06, "r²SCAN+rVV10": -0.03, "optB88-vdW": 0.12, "RPBE": 0.18, "range": "0.21 eV, of values near zero (0.15 eV without RPBE)", "signs": "too near zero to tell"}, "rates": {"about": "By transition-state theory, at kT/h over the highest in free energy of the top and the two sides, with no tunnelling, diffusion or count of equivalent paths. Where two fragments meet, a constant is per site, and is to be multiplied by both coverages. The adsorbate's atoms vibrate harmonically on a rigid slab, with imaginary modes and those under 50 cm⁻¹ raised to that, which understates the entropy of what is loosely bound.", "°C": [200, 300, 400], "forward": {"rev-vdW-DF2_zero_point_change_to_the_top_eV": -0.13, "rev-vdW-DF2_prefactor_over_the_top_at_300_°C_per_s": "1.9e+12", "log10_rate_constant_per_s": {"rev-vdW-DF2": [8.9, 9.5, 10.0], "r²SCAN+rVV10": [9.4, 10.0, 10.4], "optB88-vdW": [7.8, 8.6, 9.2], "RPBE": [7.4, 8.3, 9.0], "range": [2.0, 1.7, 1.4], "range_without_RPBE": [1.6, 1.4, 1.2]}}, "backward": {"rev-vdW-DF2_zero_point_change_to_the_top_eV": -0.01, "rev-vdW-DF2_prefactor_over_the_top_at_300_°C_per_s": "7.2e+12", "log10_rate_constant_per_s": {"rev-vdW-DF2": [8.8, 9.5, 10.0], "r²SCAN+rVV10": [8.4, 9.2, 9.8], "optB88-vdW": [8.3, 9.2, 9.7], "RPBE": [8.6, 9.4, 9.9], "range": [0.5, 0.3, 0.3], "range_without_RPBE": [0.5, 0.3, 0.3]}}}, "in_rev-vdW-DF2": {"apart": {"CH3CH2CCHCCHCH*": "C to 1 Co and 1 Si (×3); C to 1 Co", "CH3CHCCHCCHCH*": "C to 1 Co and 1 Si (×3); C to 1 Co (×2)", "H*": "H to 1 Co and 1 Si"}, "along_the_path": {"before": {"eV_against_the_top_on_the_structures_mesh": -0.4, "parting_C9–H11_Å": 1.15, "bonded": "C to 1 Co and 1 Si (×3); C to 1 Co; H to 1 Co"}, "top": {"eV_against_the_top_on_the_structures_mesh": 0.0, "parting_C9–H11_Å": 1.67, "bonded": "C to 1 Co and 1 Si (×3); C to 1 Co (×2); H to 1 Co"}, "after": {"eV_against_the_top_on_the_structures_mesh": -0.18, "parting_C9–H11_Å": 2.33, "bonded": "C to 1 Co and 1 Si (×3); C to 1 Co (×2); H to 1 Co and 1 Si"}}, "at_the_top": {"bonds_to_the_slab_Å": {"C1–Si(s)": [1.88], "C1–Co(s)": [2.08], "C3–Co(s)": [2.07], "C5–Si(s)": [1.88], "C5–Co(s)": [2.16], "C8–Si(s)": [1.91], "C8–Co(s)": [2.15], "C9–Co(s)": [2.11], "H11–Co(s)": [1.53]}, "own_bonds_Å": {"C1–C3": 1.42, "C3–C5": 1.44, "C5–C6": 1.42, "C6–C8": 1.42, "C8–C9": 1.46, "C9–C12": 1.51}, "bader_charge_e": -2.34, "bader_charges_e": {"C1": -0.81, "C3": -0.09, "C5": -0.73, "C6": -0.03, "C8": -0.72, "C9": -0.09, "C12": 0.03}, "work_function_eV": {"clean": 5.09, "with_it": 4.27}, "d_band_centre_of_the_bonded_atoms_when_clean_eV": -1.17, "largest_move_of_a_slab_atom_Å": 0.3, "wavenumbers_cm-1": "806i 101 160 170 241 254 281 291 359 384 424 444 460 492 520 548 619 700 785 820 909 920 950 1026 1032 1048 1123 1175 1214 1251 1255 1323 1355 1375 1397 1436 1441 1866 2929 2977 2991 2991 3004 3015 3042", "structure_Å": "C1 0.00 0.00 1.52; H2 0.70 0.70 2.00; C3 -1.30 -0.12 2.08; H4 -1.56 0.47 2.97; C5 -2.34 -0.88 1.44; C6 -3.67 -0.86 1.94; H7 -3.85 -0.24 2.83; C8 -4.72 -1.71 1.51; C9 -5.99 -1.76 2.21; H10 -6.36 -2.78 2.41; H11 -7.35 -1.31 1.34; C12 -6.28 -0.80 3.34; H13 -7.32 -0.90 3.68; H14 -5.62 -1.01 4.20; H15 -6.12 0.25 3.04; Co(s) -1.43 0.57 0.13; Si(s) 0.52 -1.04 0.05; Si(s) -1.85 -1.93 -0.05; Co(s) -6.36 -1.36 0.17; Si(s) -4.47 -2.89 0.03"}}, "run_times": ["a search for a fragment's poses with the learned potential PET-MAD (105 atoms): 1,482 s on 16 vCPUs (Intel Xeon).", "a search for a step's saddles with the learned potential PET-MAD (105 atoms): 1,280 s on 16 vCPUs (Intel Xeon).", "rev-vdW-DF2 search for a saddle and its ends in our DFT code, with the learned potential PET-MAD choosing the steps (105 atoms): 758 s on 16 vCPUs (Intel Xeon).", "rev-vdW-DF2 relaxation of a slab in our DFT code (90 atoms): 25 s on 16 vCPUs (AMD EPYC).", "rev-vdW-DF2 single point on a slab in our DFT code, with a search for lower electronic states, 3 runs (90 to 105 atoms): 59 to 555 s each on 16 vCPUs (AMD EPYC, Intel Xeon).", "r²SCAN+rVV10 single point on a slab in our DFT code, with a search for lower electronic states, 2 runs (90 to 105 atoms): 132 to 263 s each on 16 vCPUs (AMD EPYC, Intel Xeon).", "optB88-vdW single point on a slab in our DFT code, with a search for lower electronic states, 2 runs (90 to 105 atoms): 70 to 154 s each on 16 vCPUs (Intel Xeon).", "RPBE single point on a slab in our DFT code, with a search for lower electronic states, 2 runs (90 to 105 atoms): 38 to 141 s each on 16 vCPUs (AMD EPYC, Intel Xeon).", "searches for saddles and their ends with a learned potential, and not DFT (105 atoms): 7 s on one shared H100.", "rev-vdW-DF2 force constants of an adsorbate by finite differences in our DFT code, 3 runs (105 atoms): 591 to 935 s each on 16 vCPUs (AMD EPYC, Intel Xeon)."]}